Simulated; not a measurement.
{"material": "amorphous Si₆₉Al₃₁ oxynitride with 17% N", "family": "silicate glasses and oxynitrides", "design": {"base": "Si", "second": "Al", "second_percent": 31, "third": null, "third_percent": 0, "fourth": null, "fourth_percent": 0, "nitrogen": 17}, "nominal_atomic_percent": {"Al": 11.48, "N": 10.7, "O": 52.26, "Si": 25.55}, "method": "One cell of this glass, which learned potentials quenched from the melt and DFT then relaxed. One cell's values scatter about the glass's. Springs kept the hot anions from pairing. So fast a quench leaves more disorder than a real glass has, and the composition may really crystallise or unmix. VASP then calculated the cells in r²SCAN+rVV10 at one k-point, without spin. A cell counts as relaxed if no force is over 0.15 eV/Å. A learned potential proposes how the ions follow a strain or a field, and directions in which it slides are pinned. That can leave one cell's modulus a fifth too high. The moduli are Voigt's averages, an upper bound. Neighbours are counted within 1.32 times the cation's usual distance to its three nearest anions, and their means are over the cations. The mean bond length averages each kind of bond's median. The formation energy is from the elements' crystals and molecules, whose runs had their own cutoff and k-meshes, with no correction. The electrons' responses are plain r²SCAN's. The spectrum is of independent electrons on a finer mesh, with the empty bands raised by HSE06's shift. Tauc's line is fitted where α is 30,000 to 200,000 per cm, and no gap is given where it ends well below the cells' lowest transitions. The index is at 633 nm, from ε∞ in a finite field, with that spectrum's dispersion.", "check_against_measurements": {"summary": "Against measurements on dense films and bulk glasses of oxides and oxynitrides, this method's mean error, and its root-mean-square error in a change, were: density 1% low and 5% (45 cases); Young's modulus 18% low and 21% (29 cases); index 1% high and 3% (34 cases); dielectric constant κ 3% low and 37% (76 cases); Tauc gap 13% low and 23% (31 cases, and 1 with no value). Over amorphous materials of all sorts, they were 1% high and 2% for 50 bond lengths, and 1% high and 13% for 53 coordination numbers. No formation energy or thermal conductivity was compared.", "properties": {"density": {"bar": "met", "least_change_taken_as_resolved": "12%"}, "Young's modulus": {"bar": "missed, with an error in a change of 21% (23% among films), against a bar of 11% and 64% for predicting no change", "least_change_taken_as_resolved": "26%"}, "refractive index": {"bar": "missed, with an error in a change of 4.1% among films, against a bar of 3.5% and 19% for predicting no change", "least_change_taken_as_resolved": "7%"}, "dielectric constant κ": {"bar": "missed, with an error in a change of 37% (45% among films), against a bar of 15% and 90% for predicting no change", "least_change_taken_as_resolved": "57%"}, "Tauc gap": {"bar": "missed, with an error in a change of 23%, against a bar of 9% and 39% for predicting no change", "least_change_taken_as_resolved": "26%"}, "mean bond length": {"bar": "missed, with an error in a change of 2.7% among films, against a bar of 2% and 22% for predicting no change", "least_change_taken_as_resolved": "4%"}, "mean coordination number": {"bar": "missed, with an error in a change of 13% (15% among films), against a bar of 10% and 69% for predicting no change", "least_change_taken_as_resolved": "17%"}}}, "atoms_in_the_cell": {"Al": 11, "N": 11, "O": 52, "Si": 26}, "density_g_per_cm3": 2.71, "youngs_modulus_gpa": 107.602, "mean_coordination": 4.081, "mean_bond_length_angstrom": 1.698, "formation_energy_ev_per_atom": -2.612, "static_dielectric_constant": 5.933, "refractive_index": 1.643, "tauc_gap_ev": 5.847, "bulk_modulus_gpa": 65.827, "shear_modulus_gpa": 43.827, "electronic_dielectric_constant": 2.657, "hse06_gap_between_levels_at_gamma_ev": 5.014, "failures": [], "structure_from_the_learned_potential": {"cubic_cell_side_angstrom": 10.756, "positions_angstrom": {"Al": [[10.364, 9.941, 0.022], [9.55, 5.041, 9.129], [7.456, 6.315, 2.602], [2.001, 7.377, 9.831], [5.518, 4.245, 1.041], [0.072, 2.497, 5.479], [3.258, 4.094, 4.859], [7.119, 10.325, 2.111], [5.886, 4.252, 4.214], [2.264, 1.151, 4.536], [0.93, 5.205, 6.625]], "N": [[2.156, 2.548, 1.246], [1.833, 0.313, 2.947], [3.135, 8.355, 0.172], [1.817, 3.065, 4.16], [3.021, 3.625, 8.923], [0.48, 4.768, 2.388], [8.988, 2.256, 6.04], [6.106, 9.59, 5.226], [9.89, 0.985, 10.686], [10.67, 5.93, 7.953], [8.023, 1.132, 1.941]], "O": [[10.223, 10.314, 1.935], [0.088, 8.385, 6.678], [4.644, 3.103, 4.631], [10.096, 0.876, 8.065], [1.462, 10.49, 0.348], [2.975, 10.327, 9.082], [7.21, 4.607, 5.408], [10.504, 2.205, 2.452], [0.805, 0.954, 5.446], [9.745, 3.881, 4.498], [4.386, 5.457, 4.31], [5.062, 1.076, 8.428], [6.261, 5.01, 2.529], [3.723, 0.313, 0.822], [3.83, 0.424, 4.873], [9.036, 6.079, 3.292], [7.409, 7.103, 1.129], [6.484, 9.555, 0.75], [6.245, 7.673, 7.07], [9.497, 3.315, 9.159], [7.58, 0.732, 7.907], [9.805, 5.701, 0.014], [9.035, 10.316, 6.064], [3.84, 4.547, 0.612], [2.784, 6.397, 8.679], [8.964, 8.927, 10.717], [5.087, 5.269, 8.083], [6.393, 4.406, 10.313], [7.274, 2.916, 3.798], [6.005, 0.628, 3.305], [8.818, 7.914, 8.103], [4.183, 7.784, 5.367], [0.552, 5.762, 4.992], [6.712, 7.894, 9.561], [7.867, 9.211, 3.154], [1.357, 8.487, 2.405], [7.675, 5.627, 8.426], [6.045, 1.406, 5.974], [0.529, 8.271, 9.32], [1.114, 2.035, 9.275], [8.526, 8.017, 5.295], [1.211, 4.434, 10.561], [2.797, 1.411, 7.257], [3.717, 7.358, 2.687], [1.536, 6.648, 0.758], [10.706, 9.308, 4.296], [6.588, 3.17, 7.934], [2.823, 4.945, 6.534], [5.684, 2.634, 1.66], [0.919, 3.352, 6.924], [4.268, 9.684, 7.133], [6.294, 7.275, 3.858]], "Si": [[6.764, 1.972, 2.587], [10.23, 1.89, 9.341], [2.65, 3.69, 10.699], [6.388, 4.543, 8.742], [3.78, 0.265, 7.898], [6.304, 1.631, 7.563], [3.483, 5.078, 8.101], [5.183, 8.668, 6.314], [7.338, 7.308, 8.228], [0.397, 5.392, 0.808], [7.449, 8.388, 0.18], [1.123, 3.144, 2.568], [5.414, 0.4, 4.859], [8.912, 0.862, 6.979], [2.536, 7.734, 1.63], [9.822, 9.011, 5.59], [10.331, 5.282, 3.788], [0.673, 9.841, 2.988], [4.593, 7.016, 4.012], [1.955, 2.591, 8.033], [2.298, 0.87, 1.439], [7.258, 8.6, 4.468], [9.634, 1.151, 1.569], [10.422, 7.607, 8.042], [3.003, 9.97, 10.619], [8.239, 3.399, 5.095]]}}, "structure_relaxed_by_dft": {"cubic_cell_side_angstrom": 10.724, "positions_angstrom": {"Al": [[10.345, 9.873, 10.717], [9.521, 5.029, 9.113], [7.426, 6.296, 2.595], [1.987, 7.367, 9.793], [5.487, 4.245, 1.041], [0.074, 2.503, 5.453], [3.241, 4.066, 4.854], [7.083, 10.287, 2.105], [5.863, 4.235, 4.208], [2.25, 1.13, 4.538], [0.931, 5.216, 6.616]], "N": [[2.156, 2.542, 1.241], [1.836, 0.31, 2.938], [3.148, 8.326, 0.155], [1.799, 3.047, 4.163], [3.009, 3.633, 8.893], [0.486, 4.761, 2.389], [8.965, 2.246, 6.02], [6.088, 9.555, 5.205], [9.861, 0.953, 10.636], [10.65, 5.934, 7.958], [7.99, 1.124, 1.916]], "O": [[10.198, 10.269, 1.922], [0.106, 8.384, 6.683], [4.633, 3.078, 4.635], [10.09, 0.863, 8.025], [1.465, 10.444, 0.353], [2.938, 10.316, 9.04], [7.182, 4.603, 5.401], [10.462, 2.202, 2.426], [0.782, 0.943, 5.432], [9.724, 3.886, 4.499], [4.36, 5.427, 4.297], [5.041, 1.081, 8.415], [6.233, 4.992, 2.532], [3.73, 0.317, 0.808], [3.815, 0.407, 4.872], [9.007, 6.074, 3.272], [7.354, 7.06, 1.113], [6.418, 9.512, 0.759], [6.227, 7.63, 7.029], [9.479, 3.304, 9.129], [7.57, 0.708, 7.899], [9.755, 5.702, 0.023], [8.998, 10.278, 6.028], [3.814, 4.565, 0.608], [2.786, 6.409, 8.634], [8.909, 8.9, 10.692], [5.088, 5.257, 8.051], [6.376, 4.385, 10.289], [7.262, 2.911, 3.785], [5.99, 0.624, 3.293], [8.782, 7.911, 8.084], [4.151, 7.76, 5.348], [0.547, 5.779, 4.991], [6.658, 7.867, 9.522], [7.856, 9.18, 3.141], [1.373, 8.446, 2.396], [7.667, 5.61, 8.407], [6.042, 1.392, 5.963], [0.503, 8.298, 9.334], [1.125, 2.028, 9.251], [8.519, 7.968, 5.283], [1.182, 4.413, 10.526], [2.792, 1.428, 7.212], [3.729, 7.33, 2.665], [1.532, 6.63, 0.74], [10.695, 9.254, 4.281], [6.594, 3.156, 7.909], [2.819, 4.927, 6.51], [5.646, 2.635, 1.663], [0.905, 3.361, 6.907], [4.265, 9.652, 7.123], [6.282, 7.241, 3.857]], "Si": [[6.743, 1.971, 2.571], [10.209, 1.872, 9.308], [2.633, 3.688, 10.663], [6.383, 4.526, 8.717], [3.762, 0.273, 7.863], [6.297, 1.615, 7.555], [3.484, 5.079, 8.074], [5.165, 8.634, 6.292], [7.311, 7.284, 8.199], [0.386, 5.384, 0.81], [7.395, 8.355, 0.18], [1.12, 3.13, 2.566], [5.4, 0.395, 4.846], [8.894, 0.852, 6.954], [2.55, 7.705, 1.608], [9.808, 8.977, 5.574], [10.304, 5.287, 3.781], [0.682, 9.801, 2.972], [4.582, 6.986, 4.001], [1.95, 2.597, 8.002], [2.304, 0.866, 1.436], [7.253, 8.57, 4.462], [9.602, 1.129, 1.549], [10.384, 7.604, 8.038], [3.006, 9.939, 10.573], [8.217, 3.394, 5.088]]}}, "run_times": ["melt and quench on the learned potential PET-MAD-S 1.6 (with VASP's single points, to correct its pressure), 6 runs (97 to 100 atoms): 5,486 to 7,008 s each on 4 vCPUs (AMD EPYC).", "r²SCAN+rVV10 relaxation in VASP, 6 runs (97 to 100 atoms): 243 to 354 s each on 16 vCPUs (AMD EPYC, Intel Xeon).", "r²SCAN response to a field in VASP, 4 runs (100 atoms): 485 to 1,209 s each on 16 vCPUs (AMD EPYC, Intel Xeon).", "r²SCAN+rVV10 force constants in VASP, 4 runs (100 atoms): 512 to 665 s each on 16 vCPUs (AMD EPYC).", "r²SCAN+rVV10 elastic constants in VASP, 6 runs (97 to 100 atoms): 526 to 1,082 s each on 16 vCPUs (AMD EPYC, Intel Xeon).", "HSE06 levels in VASP, 4 runs (100 atoms): 117 to 153 s each on 16 vCPUs (AMD EPYC).", "r²SCAN optical spectrum in VASP, 4 runs (100 atoms): 349 to 1,001 s each on 16 vCPUs (AMD EPYC, Intel Xeon).", "r²SCAN response to a field in VASP (again, by damped steps, as the Born charges had missed their sum rule) (100 atoms): 1,673 s on 16 vCPUs (AMD EPYC)."]}